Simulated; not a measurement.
{"formula": "Mg2Ag4Ga", "space_group": "P1", "property": "relaxed structure and formation energy", "method": {"name": "r²SCAN", "program": "dft", "known_error": "On alloys and other crystals with few anions or none in our tests, it missed measured formation enthalpies by 0.05 eV per atom and volumes by 1.5% on average. Its competing phases and elements may have used any of our builds. Put on one zero, their energies agreed within 0.13 meV per atom in nine of ten, but about one magnetic run in fifty ended in another state."}, "notes": ["The hull is built from a list of measured and predicted phases of these elements, in the same method. Most of those were relaxed by a learned potential and then loosely by DFT, which in a few left the potential's cell as it was.", "In our tests the cohesive energies of 22 transition metals missed by 0.4 eV per atom on average, and a compound carries its elements' errors in proportion.", "The states at the Fermi level are averaged over about 0.1 eV.", "A label such as Mg1 counts that element's sites, in the structure's order.", "The formation energy is relative to hcp Mg, fcc Ag and α-Ga.", "Our list of phases has no other structure of this formula, so none was compared."], "structure": {"cell": {"a": 5.827, "b": 7.071, "c": 7.12, "alpha": 118.76, "beta": 89.15, "gamma": 103.21}, "sites": [["Mg", "1a", 0, 0, 0], ["Mg", "1a", 0.0553, 0.1267, 0.4853], ["Mg", "1a", 0.1829, 0.6745, 0.1319], ["Mg", "1a", 0.5571, 0.1197, 0.4658], ["Ag", "1a", 0.2367, 0.8174, 0.5827], ["Ag", "1a", 0.3532, 0.3981, 0.3125], ["Ag", "1a", 0.3358, 0.2761, 0.8724], ["Ag", "1a", 0.4947, 0.0024, 0.0257], ["Ag", "1a", 0.7294, 0.8079, 0.5697], ["Ag", "1a", 0.6955, 0.7063, 0.1301], ["Ag", "1a", 0.8199, 0.2658, 0.883], ["Ag", "1a", 0.918, 0.5455, 0.7165], ["Ga", "1a", 0.4348, 0.5745, 0.741], ["Ga", "1a", 0.8546, 0.411, 0.3014]], "relaxed_in": "r²SCAN", "before_relaxation": {"source": "a calculated one from the Alexandria database", "space_group": "P1", "cell": {"a": 5.911, "b": 7.094, "c": 7.186, "alpha": 117.62, "beta": 95.44, "gamma": 100.96}, "sites": [["Mg", "1a", 0, 0, 0], ["Mg", "1a", 0.0088, 0.1334, 0.4896], ["Mg", "1a", 0.1953, 0.6791, 0.1396], ["Mg", "1a", 0.5122, 0.1403, 0.4848], ["Ag", "1a", 0.1847, 0.8215, 0.5823], ["Ag", "1a", 0.3135, 0.3952, 0.3196], ["Ag", "1a", 0.3322, 0.2845, 0.8842], ["Ag", "1a", 0.5042, 0.0161, 0.041], ["Ag", "1a", 0.6736, 0.8171, 0.5702], ["Ag", "1a", 0.71, 0.7159, 0.1346], ["Ag", "1a", 0.8223, 0.2751, 0.8907], ["Ag", "1a", 0.8874, 0.5517, 0.7197], ["Ga", "1a", 0.4012, 0.5831, 0.7484], ["Ga", "1a", 0.8177, 0.4313, 0.3046]]}}, "values": {"formation_energy_eV_per_atom": -0.096, "energy_above_hull_meV_per_atom": 45, "cohesive_energy_eV_per_atom": 2.63, "band_gap_eV": 0.0, "states_at_fermi_level_per_eV_per_atom": 0.27, "unenhanced_sommerfeld_coefficient_mJ_per_K2_per_mol_of_atoms": 0.63, "density_g_per_cm3": 7.34, "volume_Å3_per_atom": 17.77, "magnetic_order": "none", "dimensions_of_bonding": 3, "is_polar": true, "nearest_neighbours_Å": {"Ag–Ga": 2.64, "Ag–Ag": 2.71, "Mg–Ag": 2.78}, "neighbours": {"Mg1": "9 Ag at 2.78 to 3.07 Å, 1 Ga at 2.97 Å and 2 Mg at 3.13 and 3.25 Å", "Mg2": "7 Ag at 2.82 to 3.12 Å, 4 Mg at 2.90 to 3.22 Å and 2 Ga at 3.10 and 3.28 Å", "Mg3 and Mg4": "8 Ag at 2.83 to 3.13 Å, 2 Ga at 2.98 to 3.10 Å and 3 Mg at 2.90 to 3.25 Å", "Ag1": "6 Ag at 2.80 to 3.03 Å, 4 Mg at 2.86 to 3.07 Å and 2 Ga at 2.89 and 2.98 Å [anticuboctahedron]", "Ag2": "3 Ga (1 at 2.68, 1 at 2.90 and 1 at 2.93 Å), 5 Ag (4 at 2.82 to 2.94 and 1 at 3.33 Å) and 4 Mg at 2.93 to 3.13 Å", "Ag3 and Ag7": "1 Ga at 2.64 Å, 6 Ag at 2.71 to 3.01 Å and 4 Mg at 2.79 to 2.95 Å", "Ag4": "2 Ga at 2.65 and 2.91 Å, 4 Mg at 2.83 to 3.00 Å and 6 Ag at 2.86 to 3.28 Å [anticuboctahedron]", "Ag5": "2 Ga at 2.78 and 2.79 Å, 7 Ag at 2.84 to 3.28 Å and 3 Mg (1 at 2.89, 1 at 2.98 and 1 at 3.00 Å) [anticuboctahedron]", "Ag6": "2 Ga at 2.80 and 3.17 Å, 6 Ag at 2.85 to 3.33 Å and 5 Mg at 2.90 to 3.12 Å", "Ag8": "3 Ga (1 at 2.64, 1 at 2.87 and 1 at 2.97 Å), 4 Ag at 2.71 to 3.00 Å and 4 Mg at 2.78 to 2.98 Å", "Ga1": "8 Ag at 2.64 to 2.97 Å and 3 Mg (1 at 2.98 and 2 at 3.10 Å)", "Ga2": "8 Ag at 2.64 to 3.17 Å and 4 Mg at 2.97 to 3.28 Å [cuboctahedron]"}, "shortest_distances_of_other_pairs_Å": {"Ga–Ga": 3.83}, "lowest_mixture_of_other_formulas": [{"formula": "MgAg3", "space_group": "Cmcm", "share_of_atoms": 0.571, "formation_energy_eV_per_atom": -0.13, "structure_is_by_analogy": true}, {"formula": "MgAgGa", "space_group": "P-62m", "share_of_atoms": 0.429, "formation_energy_eV_per_atom": -0.156, "structure_is_by_analogy": true}], "energy_above_that_mixture_meV_per_atom": 45}, "notes_on_the_results": {"notes": ["DFT reaches this structure both by itself and after a learned potential has taken the relaxation's first steps. No distortion of lower symmetry was looked for, except any that an order of spins or orbitals brings, so the crystal may be unstable against one.", "No lower state came from starting with parallel spins.", "Its electrons could fill whole bands, but these overlap the next by at least 1.93 eV."]}, "run_times": {"relaxation_and_ground_state": ["The learned potential PET-MAD, first guess at the structure, which DFT may not use (14 atoms): 14 s on 4 vCPUs (Intel Xeon).", "r²SCAN single point, 2 runs (14 atoms, 36 k-points, spin-polarised): 62 to 65 s each on 4 vCPUs (Intel Xeon).", "r²SCAN single point, 8 runs (14 atoms): from 11 s (150 k-points, light settings) to 87 s (378 k-points) on 16 vCPUs, summing to 6.0 min.", "r²SCAN relaxation, 6 runs (14 atoms): from 26 s (64 k-points, 5 steps) to 2.0 min (180 k-points, 6 steps) on 16 vCPUs, summing to 6.7 min.", "r²SCAN single point with band energies (14 atoms, 210 k-points, bands at 466 k-points): 91 s on 16 vCPUs (AMD EPYC).", "Together these used 4.0 vCPU-hours."]}}